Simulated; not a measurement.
{"formula": "KCOF3", "space_group": "P2_1/c", "property": "Bader charges", "method": {"name": "r²SCAN, with Bader's analysis of the density", "program": "our DFT code", "known_error": "In our tests on over 100 crystals, our DFT code's and VASP's mean charges of an element differed by 0.01 e in the median, and by about 0.3 e at most, in perchlorates, where our DFT code's match a calculation with all the electrons."}, "notes": ["A Bader charge is not an oxidation state: in a salt it's usually smaller, and in an alloy it also counts how the atoms share the space.", "Our own script averages the atoms' charges, and gives any maximum of the density on a bond between two like atoms of a non-metal or metalloid to those atoms.", "The remaining notes are on the crystal's structure and ground state.", "The gap of a halide in r²SCAN is typically 25 to 35% too narrow, by our tests."], "structure": {"cell": {"a": 5.53, "b": 7.068, "c": 8.42, "beta": 91.02}, "sites": [["K", "4e", 0.228, 0.1548, 0.1738], ["C", "4e", 0.2379, 0.6979, 0.0765], ["O", "4e", 0.0558, 0.705, 0.5892], ["F", "4e", 0.277, 0.5586, 0.1948], ["F", "4e", 0.2629, 0.5955, 0.9358], ["F", "4e", 0.463, 0.7005, 0.5848]], "relaxed_in": "r²SCAN", "starting_structure": "a calculated one from the Materials Project"}, "values": {"mean_charges_e": {"K": 0.92, "C": 2.44, "O": -1.34, "F": -0.67}, "mean_basin_volumes_Å3": {"K": 19.3, "C": 2.1, "O": 16.7, "F": 14.7}}, "ground_state": {"method": "r²SCAN", "program": "our DFT code", "energy_above_hull_meV_per_atom": 7, "magnetic_order": "none"}, "run_times": {"this_property": ["Our DFT code, r²SCAN single point with Bader charges (24 atoms, 120 k-points): 14 s on 16 vCPUs (Intel Xeon)."]}}